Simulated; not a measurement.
{"formula": "MnPuO4", "space_group": "Cmmm", "property": "relaxed structure and formation energy", "method": {"name": "r²SCAN+U (U = 1.7 eV on Mn)", "program": "dft", "known_error": "On oxides and halides with a U in our tests, it missed measured formation enthalpies by 0.03 eV per atom and volumes by 1% on average."}, "notes": ["A learned potential took the relaxation's first steps, and DFT finished it. No distortion of lower symmetry was looked for, except any that an order of spins or orbitals brings, so the crystal may be unstable against one.", "The values with spin–orbit coupling rest on a further run, with no atom moved and the spins started along c. All the others leave it out. With Pa to Cm we haven't tested the coupling's effect on the formation energy against measurement, and it can differ much between functionals and between programs.", "The hull is built from a list of measured and predicted phases of these elements, in the same method. Most of those were relaxed by a learned potential and then loosely by DFT, which in a few left the potential's cell as it was.", "The energies of the metals with a U, and of O₂, F₂ and Cl₂, each have a shift that is fitted to measured formation enthalpies.", "The density takes Pu's mass number as 244.", "The states at the Fermi level are averaged over about 0.1 eV.", "A label such as O1 counts that element's sites, in the structure's order.", "Our list of phases has no other structure of this formula, so none was compared.", "A partly filled 5f shell has several states in r²SCAN, and a calculation can end in one that is up to 0.1 eV per atom above the lowest, with another gap and another ranking of the magnetic orders.", "The moments on plutonium are the spins alone, without the orbital moment, which opposes the spin and is usually as large or larger. The real moments on plutonium, and their order, may be quite different, or they may vanish.", "Plutonium has no stable isotope, so this crystal is radioactive.", "r²SCAN puts the filled 5f levels of plutonium too high and the empty ones too low, which can close a gap, and then makes its magnetic order unreliable.", "r²SCAN+U can choose the wrong magnetic order, or give one to a crystal that really has none."], "caution": "Some of these results are doubtful; see the notes after them.", "structure": {"cell": {"a": 6.559, "b": 6.474, "c": 3.487}, "sites": [["Mn", "2a", 0, 0, 0], ["Pu", "2c", 0.5, 0, 0.5], ["O", "4h", 0.1973, 0, 0.5], ["O", "4i", 0, 0.2941, 0]], "relaxed_in": "r²SCAN+U (U = 1.7 eV on Mn)", "before_relaxation": {"source": "a calculated one from the Alexandria database", "space_group": "Cmmm", "cell": {"a": 6.687, "b": 6.777, "c": 3.448}, "sites": [["Mn", "2a", 0, 0, 0], ["Pu", "2c", 0.5, 0, 0.5], ["O", "4h", 0.2047, 0, 0.5], ["O", "4i", 0, 0.3056, 0]]}}, "values": {"formation_energy_eV_per_atom": -2.605, "energy_above_hull_meV_per_atom": 152, "band_gap_eV": 0.0, "states_at_fermi_level_per_eV_per_atom": 0.39, "unenhanced_sommerfeld_coefficient_mJ_per_K2_per_mol_of_atoms": 0.92, "density_g_per_cm3": 8.14, "volume_Å3_per_atom": 12.34, "magnetic_order": "ferromagnetic", "kind_of_order_is_decided_in_this_method": false, "net_moment_μB_per_formula_unit": 7.0, "formation_energy_with_spin_orbit_eV_per_atom": -2.67, "band_gap_with_spin_orbit_eV": 0.0, "states_at_fermi_level_with_spin_orbit_per_eV_per_atom": 0.31, "dimensions_of_bonding": 3, "is_polar": false, "nearest_neighbours_Å": {"Mn–O": 1.9, "Pu–O": 1.99}, "neighbours": {"Mn": "6 O (2 at 1.90 and 4 at 2.17 Å, the nearest two 180° apart) [MnO₆ octahedron, uneven bonds, angles 73 to 107°]", "Pu": "6 O (2 at 1.99 and 4 at 2.19 Å) [PuO₆ octahedron, uneven bonds, angles 75 to 105°]", "O1": "1 Pu at 1.99 Å and 2 Mn at 2.17 Å", "O2": "1 Mn at 1.90 Å and 2 Pu at 2.19 Å"}, "shortest_distances_of_other_pairs_Å": {"Mn–Mn": 3.49, "Pu–Pu": 3.49, "Mn–Pu": 3.68}, "lowest_mixture_of_other_formulas": [{"formula": "MnO2", "space_group": "P4_2/mnm", "share_of_atoms": 0.5, "formation_energy_eV_per_atom": -1.836, "structure_is_from": "the Materials Project"}, {"formula": "PuO2", "space_group": "Fm-3m", "share_of_atoms": 0.5, "formation_energy_eV_per_atom": -3.679, "structure_is_from": "the Materials Project"}], "energy_above_that_mixture_meV_per_atom": 152, "lower_form_from_the_search_of_magnetic_orders": {"space_group": "P2/m", "cell": {"a": 4.537, "b": 3.493, "c": 4.655, "beta": 91.18}, "sites": [["Mn", "1a", 0, 0, 0], ["Pu", "1h", 0.5, 0.5, 0.5], ["O", "2m", 0.2981, 0, 0.2881], ["O", "2n", 0.1912, 0.5, 0.8028]]}}, "notes_on_the_results": {"notes": ["Through its 6 O, Mn shares edges with 2 Mn, and corners with 8 Pu. Through its 6 O, Pu shares edges with 2 Pu, and corners with 8 Mn.", "The search of magnetic orders also led to another form, with space group P2/m and 12.29 Å³ per atom, which is 10 meV per atom lower, and which the energy above the hull doesn't count. That form is ferromagnetic, with moments of up to 3.42 μB within atomic spheres.", "Neighbours in that form: Mn has 6 O (2 at 1.88 and 4 at 2.16 Å, the nearest two 180° apart) [MnO₆ octahedron, uneven bonds, angles 72 to 108°]. Pu has 6 O (2 at 2.01 and 4 at 2.20 Å) [PuO₆ octahedron, angles 75 to 105°]. O1 has 1 Mn at 1.88 Å and 2 Pu at 2.20 Å. O2 has 1 Pu at 2.01 Å and 2 Mn at 2.16 Å. The shortest Mn–Mn distance is 3.49 Å, Pu–Pu 3.49 Å and Mn–Pu 3.66 Å.", "The other values and the later notes are of the crystal, and not of that form.", "The formation energy is relative to Mn's fitted energy, distorted δ-Pu (not its usual form, antiferromagnetic in r²SCAN, unlike the real metal) and O₂'s fitted energy.", "The relaxed crystal is itself among the listed phases, one built by analogy.", "The magnetic order is undecided, since the lowest states are too close to rank with confidence.", "Occupations of the d shells' natural orbitals, out of 1 for each spin, with U = 1.7 eV on Mn: Mn, majority 0.99 × 3, 0.95, 0.64 and minority 0.19, 0.11, 0.07, 0.06, 0.03.", "The electrons with a U may settle in several states, and this is the lowest that a search found in this cell.", "The crystal comes out as a metal with its U, which suits insulators: a U favours moments, and an order of charges or orbitals that would open a gap can be missed."]}, "run_times": {"relaxation_and_ground_state": ["The learned potential PET-OMat, first guess at the structure, which DFT may not use (6 atoms): 11 s on 4 vCPUs (AMD EPYC).", "r²SCAN+U single point, 19 runs (spin-polarised): from 13 s (6 atoms, 64 k-points, light settings) to 2.2 min (12 atoms, 160 k-points, light settings) on 4 vCPUs (Intel Xeon), summing to 15 min.", "r²SCAN+U single point, 12 runs (spin-polarised): from 13 s (6 atoms, 250 k-points, light settings) to 1.8 min (12 atoms, 192 k-points, light settings) on 16 vCPUs (Intel Xeon), summing to 9.0 min.", "r²SCAN+U search for the lowest filling of the orbitals, 3 runs (spin-polarised, light settings): from 12 s (6 atoms, 54 k-points) to 97 s (12 atoms, 16 k-points) on 4 vCPUs (Intel Xeon), summing to 2.6 min.", "r²SCAN+U relaxation, 5 runs (spin-polarised): from 53 s (6 atoms, 512 k-points, 7 steps) to 8.4 min (12 atoms, 252 k-points, 16 steps) on 16 vCPUs (Intel Xeon), summing to 14 min.", "r²SCAN+U single point with band energies (6 atoms, 1,134 k-points, bands at 415 k-points, spin-polarised): 50 s on 16 vCPUs (Intel Xeon).", "r²SCAN+U single point with band energies, 2 runs (6 atoms, 1,134 k-points, spin-polarised): 2.6 min (bands at 25 k-points) and 2.6 min (bands at 7 k-points) on 4 vCPUs (Intel Xeon).", "r²SCAN+U single point with density of states (6 atoms, 250 k-points, 2,000-point k-mesh for the density of states, spin-polarised): 23 s on 16 vCPUs (Intel Xeon).", "r²SCAN+U+SOC single point with density of states (6 atoms, 250 k-points, 2,000-point k-mesh for the density of states): 87 s on 16 vCPUs (Intel Xeon).", "Together these used 8.4 vCPU-hours."]}}